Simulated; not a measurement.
{"formula": "AlTi4N3", "space_group": "P6_3/mmc", "property": "the elastic constants, and the bulk, shear and Young's moduli", "method": {"name": "small strains, starting from the crystal as relaxed in revTPSS", "program": "VASP 6.6.1", "run_in": "revTPSS", "as_run": ["VASP strained the relaxed crystal, in revTPSS."], "in_general": "The cell is strained slightly along each independent direction, its atoms are relaxed, and the elastic constants are read from the stresses, in the ground state's own method and magnetic order. The moduli are Hill's means for a dense polycrystal at 0 K. They say how a perfect crystal gives at first, and nothing of when it yields or breaks. Our DFT code, VASP or ABINIT gives the forces and stresses, and our own scripts fit the constants to them. Outside our DFT code they also relax the atoms, and they correct VASP's stress for its cutoff."}, "notes": ["VASP strained the relaxed crystal, in revTPSS."], "structure": {"cell": {"a": 2.977, "c": 23.385}, "sites": [["Al", "2c", "1/3", "2/3", 0.25], ["Ti", "4e", 0, 0, 0.1546], ["Ti", "4f", "1/3", "2/3", 0.054], ["N", "2a", 0, 0, 0], ["N", "4f", "1/3", "2/3", 0.6055]], "relaxed_in": "revTPSS", "starting_structure": "a measured one from the Crystallography Open Database"}, "values": {"bulk_modulus_in_GPa": 209, "shear_modulus_in_GPa": 160, "Young's_modulus_in_GPa": 382}, "notes_on_the_results": {"notes": ["Elastic constants in GPa (atoms relaxed under strains of about 2%, x along a and y in the plane of a and b): C₁₁ = 425, C₁₂ = 108, C₁₃ = 109, C₃₃ = 383, C₄₄ = 170.", "A polycrystal, by Hill's mean: bulk modulus 209 GPa, shear modulus 160 GPa, Young's modulus 382 GPa, Poisson's ratio 0.20."]}, "run_times": {"this_calculation": ["The learned potential PET-OMat, finite-difference Hessian to precondition DFT's relaxation, 4 runs (16 atoms): 7 to 9 s each on 4 vCPUs (AMD EPYC), summing to 33 s.", "VASP, revTPSS relaxation in a fixed cell for the elastic constants, 2 runs (16 atoms, 1,083 k-points): 12 min (3 steps) and 15 min (4 steps) on 16 vCPUs (AMD EPYC).", "VASP, revTPSS relaxation in a fixed cell for the elastic constants, 2 runs (16 atoms, 1,083 k-points): 36 min (4 steps) and 41 min (3 steps) on 32 vCPUs.", "Together these used 49 vCPU-hours."]}}